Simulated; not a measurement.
{"formula": "Rb2CaCdP2", "space_group": "Ibam", "property": "spin–orbit splittings at the band edges", "method": {"name": "r²SCAN with spin–orbit coupling", "program": "dft", "known_error": "In our tests on 11 semiconductors with no atom heavier than tellurium, r²SCAN's split-off energies were typically 5% under the measured ones (in Carrier and Wei, arXiv:cond-mat/0403409), while its gaps are usually too narrow, and its spin splittings have had only one test against measurement (Sakano et al., arXiv:1205.3005)."}, "notes": ["The bands, and so the gap, were made self-consistent with spin–orbit coupling, with no atom moved.", "The crystal has an inversion, which with time reversal keeps every level twofold, so no band's spins are split.", "Coordinates of k are in the reciprocal axes of the conventional cell.", "The remaining notes are on the crystal's structure and ground state.", "The gap in r²SCAN+rVV10 is typically 20 to 30% too narrow, by our tests."], "structure": {"cell": {"a": 6.699, "b": 15.554, "c": 6.793}, "sites": [["Rb", "8j", 0.2284, 0.3183, 0], ["Ca", "4a", 0, 0, 0.25], ["Cd", "4b", 0.5, 0, 0.25], ["P", "8j", 0.2371, 0.5928, 0]], "relaxed_in": "r²SCAN+rVV10", "starting_structure": "a calculated one from the Alexandria database"}, "values": {"r²SCAN_gap_without_the_coupling_eV": 1.54, "r²SCAN_gap_with_the_coupling_eV": 1.54, "valence_top_at": "near k = (0.46, 0.03, 0.01)", "conduction_bottom_at": "Γ", "valence_spin_splitting_meV": 0, "valence_spin_splitting_coefficient_α_eV_Å": 0, "conduction_spin_splitting_meV": 0, "conduction_spin_splitting_coefficient_α_eV_Å": 0}, "ground_state": {"method": "r²SCAN+rVV10", "program": "dft", "energy_above_hull_meV_per_atom": 0, "magnetic_order": "none"}, "notes_on_the_results": {"notes": ["Without the coupling, neither edge is a threefold level that lies clear of the other bands, so no split-off energy is given."]}, "run_times": {"this_property": ["r²SCAN single point, 2 runs (12 atoms): 10 s (32 k-points) and 30 s (120 k-points) on 4 vCPUs (Intel Xeon).", "r²SCAN single point with band energies (12 atoms, 32 k-points, bands at 61 k-points): 8 s on 16 vCPUs (AMD EPYC).", "r²SCAN single point with band energies, 2 runs (12 atoms, 32 k-points, bands at 20 k-points): 11 s each on 4 vCPUs (AMD EPYC).", "r²SCAN+SOC single point with band energies (12 atoms, 32 k-points, with a search for the band edges over many further k-points): 18 s on 16 vCPUs (AMD EPYC).", "Together these used 11 vCPU-minutes."]}}